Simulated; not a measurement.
{"formula": "PaSnN", "space_group": "P4/nmm", "property": "relaxed structure and formation energy", "method": {"name": "r²SCAN", "program": "dft", "known_error": "On compounds of Pa to Cm in our tests, with or without rVV10, it missed over 50 measured formation enthalpies by 0.07 to 0.08 eV per atom and 147 volumes by 2.2% on average. Its competing phases and elements may have used any of our builds. Put on one zero, their energies agreed within 0.13 meV per atom in nine of ten, but about one magnetic run in fifty ended in another state."}, "notes": ["A learned potential took the relaxation's first steps, and DFT finished it. No distortion of lower symmetry was looked for, except any that an order of spins or orbitals brings, so the crystal may be unstable against one.", "The values with spin–orbit coupling rest on a further run, with no atom moved and the spins started along c. All the others leave it out. With Pa to Cm we haven't tested the coupling's effect on the formation energy against measurement, and it can differ much between functionals and between programs.", "The hull is built from a list of measured and predicted phases of these elements, in the same method. Most of those were relaxed by a learned potential and then loosely by DFT, which in a few left the potential's cell as it was.", "In our tests the cohesive energies of Th to Cm missed by up to 1 eV per atom.", "The states at the Fermi level are averaged over about 0.1 eV.", "Our list of phases has no other structure of this formula, so none was compared.", "Few compounds of Pa have been made, so a missing competing phase is likelier than usual.", "A partly filled 5f shell has several states in r²SCAN, and a calculation can end in one that is up to 0.1 eV per atom above the lowest, with another gap and another ranking of the magnetic orders. In our tests, r²SCAN's volumes for metals with moments on uranium, plutonium or americium ran from 6% too small to 15% too large.", "Protactinium has no stable isotope, so this crystal is radioactive.", "DFT can miss strong correlation in the 5f bands of protactinium, so the real states at the Fermi level may be quite different.", "r²SCAN can give a metal moments that are too large, or that the real one lacks, and can choose the wrong order."], "caution": "Some of these results are doubtful; see the notes after them.", "structure": {"origin_choice": 2, "cell": {"a": 3.955, "c": 7.805}, "sites": [["Pa", "2c", 0.25, 0.25, 0.1476], ["Sn", "2c", 0.25, 0.25, 0.5829], ["N", "2a", 0.75, 0.25, 0]], "relaxed_in": "r²SCAN", "before_relaxation": {"source": "a guess, made by putting other elements into another crystal's structure, and relaxing or resizing it with learned potentials", "space_group": "P4/nmm", "origin_choice": 2, "cell": {"a": 3.971, "c": 7.761}, "sites": [["Pa", "2c", 0.25, 0.25, 0.1479], ["Sn", "2c", 0.25, 0.25, 0.579], ["N", "2a", 0.75, 0.25, 0]]}}, "values": {"formation_energy_eV_per_atom": -1.252, "energy_above_hull_meV_per_atom": 3, "cohesive_energy_eV_per_atom": 6.06, "band_gap_eV": 0.0, "states_at_fermi_level_per_eV_per_atom": 0.76, "unenhanced_sommerfeld_coefficient_mJ_per_K2_per_mol_of_atoms": 1.79, "density_g_per_cm3": 9.9, "volume_Å3_per_atom": 20.34, "magnetic_order": "ferromagnetic", "kind_of_order_is_decided_in_this_method": true, "net_moment_μB_per_formula_unit": 0.76, "formation_energy_with_spin_orbit_eV_per_atom": -1.278, "band_gap_with_spin_orbit_eV": 0.0, "states_at_fermi_level_with_spin_orbit_per_eV_per_atom": 0.86, "dimensions_of_bonding": 3, "is_polar": false, "nearest_neighbours_Å": {"Pa–N": 2.29, "Sn–Sn": 3.08}, "neighbours": {"Pa": "4 N at 2.29 Å, 5 Sn (1 at 3.40 and 4 at 3.50 Å) and 4 Pa at 3.62 Å", "Sn": "4 Sn at 3.08 Å and 5 Pa (1 at 3.40 and 4 at 3.50 Å)", "N": "4 Pa at 2.29 Å [NPa₄ tetrahedron, angles 105 to 120°]"}, "lowest_mixture_of_other_formulas": [{"formula": "Pa3SnN4", "space_group": "P4/mmm", "share_of_atoms": 0.667, "formation_energy_eV_per_atom": -1.744, "structure_is_from": "Alexandria"}, {"formula": "PaSn3", "space_group": "Pm-3m", "share_of_atoms": 0.333, "formation_energy_eV_per_atom": -0.278, "structure_is_by_analogy": true}], "energy_above_that_mixture_meV_per_atom": 3}, "notes_on_the_results": {"notes": ["Through its 4 N, Pa shares edges with 4 Pa, and corners with 4 Pa (Pa–N–Pa 120°). That count leaves out Sn.", "The formation energy is relative to tetragonal Pa, grey Sn and N₂ molecules.", "The relaxed crystal is itself among the listed phases, one built by analogy with a form of ThSnN.", "The moments on protactinium are the spins alone, without the orbital moment, which opposes the spin and is usually as large or larger. The real moments on protactinium, and their order, may be quite different, and in many such metals they vanish."]}, "run_times": {"relaxation_and_ground_state": ["The learned potential PET-MAD, first guess at the structure, which DFT may not use (6 atoms): 11 s on 4 vCPUs (AMD EPYC).", "r²SCAN single point, 12 runs: from 12 s (6 atoms, 64 k-points, spin-polarised) to 40 s (6 atoms, 784 k-points, spin-polarised) on 4 vCPUs (Intel Xeon), summing to 4.8 min.", "r²SCAN single point, 3 runs (spin-polarised): from 12 s (12 atoms, 392 k-points) to 38 s (12 atoms, 192 k-points, light settings) on 16 vCPUs (Intel Xeon), summing to 81 s.", "r²SCAN relaxation, 7 runs (spin-polarised): from 10 s (6 atoms, 294 k-points, 5 steps) to 2.2 min (24 atoms, 80 k-points, 6 steps) on 16 vCPUs, summing to 7.3 min.", "r²SCAN single point with band energies (6 atoms, 784 k-points, bands at 186 k-points, spin-polarised): 18 s on 16 vCPUs (Intel Xeon).", "r²SCAN single point with density of states (6 atoms, 144 k-points, 1,152-point k-mesh for the density of states, spin-polarised): 25 s on 4 vCPUs (Intel Xeon).", "r²SCAN+SOC single point with density of states (6 atoms, 144 k-points, 1,152-point k-mesh for the density of states): 20 s on 16 vCPUs (Intel Xeon).", "Together these used 2.8 vCPU-hours."]}}